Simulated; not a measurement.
{"formula": "Pd2Au3Al2", "space_group": "C2/m", "property": "Bader charges", "method": {"name": "r²SCAN, with Bader's analysis of the density", "program": "our DFT code", "known_error": "In our tests on over 100 crystals, our DFT code's and VASP's mean charges of an element differed by 0.01 e in the median, and by about 0.3 e at most, in perchlorates, where our DFT code's match a calculation with all the electrons."}, "notes": ["Sites are numbered by element in the order of the structure's list, and are given only where an element's atoms differ by 0.05 e or more.", "A Bader charge is not an oxidation state: in a salt it's usually smaller, and in an alloy it also counts how the atoms share the space.", "Our own script averages the atoms' charges, and gives any maximum of the density on a bond between two like atoms of a non-metal or metalloid to those atoms.", "Electrons between the atoms, as in an electride, count as an atom's unless the density has a maximum there.", "The values leave out spin–orbit coupling."], "values": {"mean_charges_e": {"Pd": -0.85, "Au": -0.7, "Al": 1.9}, "charges_of_unlike_sites_e": {"Au1": -0.91, "Au2": -0.59}, "mean_basin_volumes_Å3": {"Pd": 19.1, "Au": 19.7, "Al": 6.6}}, "structure": {"cell": {"a": 8.562, "b": 4.047, "c": 6.533, "beta": 102.38}, "sites": [["Pd", "4i", 0.4029, 0, 0.2381], ["Au", "2a", 0, 0, 0], ["Au", "4i", 0.1382, 0, 0.4334], ["Al", "4i", 0.2933, 0, 0.8326]], "relaxed_in": "r²SCAN", "starting_structure": "a calculated one from the Alexandria database"}, "ground_state": {"method": "r²SCAN", "program": "our DFT code", "energy_above_hull_meV_per_atom": 50, "magnetic_order": "none"}, "run_times": {"this_property": ["Our DFT code, r²SCAN single point with Bader charges (7 atoms, 810 k-points): 9 s on 16 vCPUs (AMD EPYC)."]}}